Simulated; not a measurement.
{"formula": "MgV4O10", "space_group": "P-1", "property": "surface energy and band edges", "of": {"face": "(0 1 -1)", "termination": "O (out of VO), with V (out of VO) at 1.00 Å and O at 1.30 Å beneath it as cut"}, "method": {"name": "r²SCAN+U (U = 1 eV on V) on a slab, with HSE06 for the band edges that are marked so", "program": "dft", "known_error": "Magnets with a gap are untested, and on ten faces of other crystals ionisation energies were on average 0.8 eV too low in r²SCAN and 0.4 eV off in HSE06, and up to 1.7 and 1.1 too low. No slab in those tests had a U."}, "notes": ["The slab was started in the crystal's magnetic order, and no other was tried at the face.", "The band edges are the crystal's own, and leave out the face's states in the gap.", "The moments are sizes, for each element's outermost atoms, however deep those lie. Each is within a sphere whose radius is about 0.4 of its atom's shortest bond, so a change in that bond at the face changes the value by that alone.", "The cut isn't flat, but goes round some atoms.", "The cut breaks 10.4 V–O (2.04 to 2.10 Å) and 5.2 Mg–O (2.03 Å) bonds per nm², for the two new faces together.", "The slab is bare and stoichiometric. A learned potential (PET-OMat) chose its cut and starting positions, from which r²SCAN+U relaxed it, with its middle held. A reconstruction may have been missed.", "The remaining notes are on the crystal's structure and ground state.", "r²SCAN+U can choose the wrong magnetic order, or give one to a crystal that really has none.", "A U can give moments to a compound with one d electron that really has none, as it does the metal SrVO₃, and VO₂, whose ions really pair."], "caution": "Some of these results are doubtful; see the notes after them.", "values": {"surface_energy_J_per_m2": 0.68, "ionisation_energy_eV": 7.32, "electron_affinity_eV": 6.18, "ionisation_energy_hse06_eV": 8.45, "electron_affinity_hse06_eV": 5.87, "gap_at_face_eV": 0.61, "filled_surface_states_above_valence_top_eV": 0.53, "tensile_surface_stress_averaged_over_directions_N_per_m": -0.5, "outer_atoms_move_out_from_slab_middle_A": {"O": -0.03}, "moment_within_spheres_of_topmost_atoms_μB": {"V": 0.64}, "their_moment_within_spheres_in_the_crystal_μB": {"V": 0.74}}, "structure": {"cell": {"a": 4.946, "b": 5.268, "c": 7.766, "alpha": 101.8, "beta": 108.23, "gamma": 99.89}, "sites": [["Mg", "1a", 0, 0, 0], ["V", "2i", 0.1553, 0.5965, 0.2072], ["V", "2i", 0.3328, 0.7756, 0.6814], ["O", "2i", 0.057, 0.7481, 0.7789], ["O", "2i", 0.1462, 0.354, 0.9536], ["O", "2i", 0.1866, 0.7742, 0.4499], ["O", "2i", 0.388, 0.9419, 0.1872], ["O", "2i", 0.4772, 0.5123, 0.6943]], "relaxed_in": "r²SCAN+U (U = 1 eV on V)", "starting_structure": "a calculated one from the Materials Project", "slab": {"atoms": 75, "thickness_A": 23.7, "surface_cell": {"a": 4.95, "b": 7.93, "gamma": 101.7}}}, "ground_state": {"method": "r²SCAN+U", "program": "dft", "energy_above_hull_meV_per_atom": 20, "magnetic_order": "ferromagnetic", "kind_of_order_is_decided_in_this_method": false}, "notes_on_the_results": {"notes": ["Relaxing moves O atoms by up to 1.1 Å, so the values are of a face that has rearranged, and may no longer end as it was cut.", "In HSE06 the crystal and the slab may have their open shells in different states, so its band edges are less sure.", "In the slab's middle, the orbitals that have a U started from the crystal's own filling. Near its faces they went on from a thinner slab's, which had started from that too. The free atoms were slightly shaken. Some or all of the outer V ions ended in another filling than the crystal's. The outer ions' other fillings weren't searched, and one may lie lower.", "Another cut of this face gives 0.68 J/m².", "The remaining notes are on the crystal's structure and ground state.", "The magnetic order is undecided, since the lowest states are too close to rank with confidence.", "The gap depends on the order: in r²SCAN+U and on the same k-points, another state, with opposed spins and no net moment, has a gap that is 0.22 eV wider."]}, "run_times": {"this_property": ["The learned potential PET-OMat, first guess at the structure, which DFT may not use (15 atoms): 8 s on 4 vCPUs (Intel Xeon).", "The learned potential PET-OMat, screening and relaxations of candidate slabs, 4 runs: from 1.9 min (at most 96 atoms, 1 face) to 11 min (at most 96 atoms, 17 faces) on 16 vCPUs (AMD EPYC), summing to 18 min.", "r²SCAN+U relaxation in a fixed cell, 16 runs (spin-polarised): from 30 s (15 atoms, 72 k-points, 7 steps) to 7.9 min (75 atoms, 15 k-points, cell with vacuum, 8 steps) on 16 vCPUs (AMD EPYC), summing to 43 min.", "r²SCAN+U single point, 21 runs (spin-polarised): from 11 s (15 atoms, 90 k-points) to 4.7 min (90 atoms, 20 k-points, cell with vacuum) on 16 vCPUs (AMD EPYC), summing to 26 min.", "r²SCAN+U single point with band energies, 4 runs (spin-polarised, cell with vacuum): from 4.0 min (45 atoms, 36 k-points, bands at 38 k-points) to 10 min (90 atoms, 20 k-points, bands at 20 k-points) on 16 vCPUs (AMD EPYC), summing to 26 min.", "r²SCAN+U single point with band energies (15 atoms, 48 k-points, bands at 1 k-point, spin-polarised): 30 s on 4 vCPUs (AMD EPYC).", "HSE06 single point with band energies (15 atoms, 48 k-points, bands at 4 k-points, spin-polarised): 68 s on 16 vCPUs (Intel Xeon).", "HSE06 single point, 3 runs (spin-polarised, cell with vacuum): from 53 min (30 atoms, 16 k-points) to 2.5 h (45 atoms, 12 k-points) on 16 vCPUs (AMD EPYC), summing to 4.8 h.", "HSE06 single point, unfinished (60 atoms, 9 k-points, spin-polarised, cell with vacuum): 6.3 h on 16 vCPUs (AMD EPYC).", "Together these used 207 vCPU-hours.", "These runs were for 5 cuts of its faces together."]}}